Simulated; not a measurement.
{"formula": "BaMnRhO6", "space_group": "P312", "property": "orbital make-up of the electronic states", "method": {"name": "r²SCAN, with Löwdin's projections of the states", "program": "our DFT code", "known_error": "In our tests on 61 crystals, our DFT code and VASP agreed within 0.05 eV on a centre and 1 point on a share nine times in ten, but another choice of orbitals often changes a share by 10 to 60% of itself, and typically moves a centre by 0.1 eV, or by 0.3 for an early metal's d and 0.7 for a metal's p."}, "notes": ["Our DFT code projects the states on free atoms' orbitals, made orthogonal by Löwdin's method, and our own script averages over energy, so counts and shares are approximate.", "A shell's centre is the mean energy of the middle 80% of its filled states, over all its element's atoms, and its marks are the means around their 10% and 90% points. Its count includes its share of the bonds, so a formally empty shell has one too.", "What a shell has below the lowest energy that is counted, as in the 2s bands of N, O and F, is left out, so its count can be short.", "Energies are from the valence-band top, and states are counted down to −12 eV, or −17 for Ba 5p. A shell may have gaps between its marks, so its centre is a mean and needn't be a level. Weight in a distant band can pull a mark far out, and the centre too.", "The shares of the highest filled and the lowest empty state are means over any states that are degenerate with them. Those within 0.3 eV can differ, since a flatter band nearby can outweigh that state.", "The rest of the states lies in shells that aren't named, such as most elements' outer s, or in no orbital, as between the atoms. Most metals' empty p shells aren't projected on, so their neighbours' counts and shares take in part of that weight.", "The empty d shell of Ba is projected on for the shares, and not for the counts.", "The d shell of Ba is wide enough to take in part of the neighbours' states, so its weight in the filled states can be too high.", "These states are calculated without spin–orbit coupling, which would split Ba 5p.", "The remaining notes are on the crystal's structure and ground state.", "r²SCAN can choose the wrong magnetic order, or give one to a crystal that really has none."], "caution": "The crystal's structure or ground state is in some doubt; see the notes after the results.", "structure": {"cell": {"a": 5.087, "c": 5.715}, "sites": [["Ba", "1a", 0, 0, 0], ["Mn", "1d", "1/3", "2/3", 0.5], ["Rh", "1f", "2/3", "1/3", 0.5], ["O", "6l", 0.0072, 0.3888, 0.6843]], "relaxed_in": "r²SCAN", "starting_structure": "a calculated one from the Alexandria database"}, "values": {"filled_shells": {"Ba 5p": {"electrons_per_atom": 5.9, "centre_eV": -10.75, "lower_mark_eV": -10.8, "upper_mark_eV": -9.5}, "Mn 3d": {"electrons_per_atom": 4.8, "centre_eV": -3.44, "lower_mark_eV": -5.8, "upper_mark_eV": -0.8}, "Rh 4d": {"electrons_per_atom": 6.5, "centre_eV": -4.7, "lower_mark_eV": -6.3, "upper_mark_eV": -0.9}, "O 2p": {"electrons_per_atom": 4.9, "centre_eV": -2.99, "lower_mark_eV": -5.9, "upper_mark_eV": -0.9}}, "shares_within_0.3_eV_of_the_valence_band_top_percent": {"O 2p": 67, "Mn 3d": 22, "Rh 4d": 8, "Ba 5d": 1, "the rest": 2}, "shares_within_0.3_eV_of_the_conduction_band_bottom_percent": {"O 2p": 45, "Rh 4d": 43, "Mn 3d": 5, "Ba 5d": 4, "the rest": 3}, "shares_of_the_highest_filled_state_percent": {"O 2p": 65, "Mn 3d": 31, "Rh 4d": 2, "the rest": 2}, "shares_of_the_lowest_empty_state_percent": {"Rh 4d": 46, "O 2p": 35, "Ba 5d": 8, "Mn 3d": 6, "the rest": 4}}, "ground_state": {"method": "r²SCAN", "program": "our DFT code", "energy_above_hull_meV_per_atom": 92, "magnetic_order": "ferrimagnetic"}, "notes_on_the_results": {"notes": ["The highest energy at which Ba 5p holds most of the states is −10.49 eV, and the next band begins 3.95 eV above that.", "The remaining notes are on the crystal's structure and ground state.", "Without a U, the gap in r²SCAN of a compound with moments on an open d shell can be several times too narrow.", "The ground state leaves out spin–orbit coupling, which is strong on Rh, and can change or remove the moments, and with them the order and any gap."]}, "run_times": {"this_property": ["Our DFT code, r²SCAN single point with density of states, 2 runs (9 atoms, 245 k-points, 1,690-point k-mesh for the density of states, spin-polarised): 32 to 34 s each on 16 vCPUs (AMD EPYC).", "Of these, the runs added for the analysis of the shells (methods run: r²SCAN) used 8.5 vCPU-minutes.", "Of these, the runs added for the analysis of the band edges (methods run: r²SCAN) used 9.1 vCPU-minutes.", "A calculation may also rest on runs that weren't added for it."]}}